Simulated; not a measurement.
{"property": "core-level binding energies and their shifts (XPS)", "surface": "bare Mo(110)", "species": "CoCp2 (bis(cyclopentadienyl)cobalt), adsorbed whole. Its Co is bonded to 4 Mo of the surface; 4 of its C are each bonded to 1 Mo of the surface; 2 of its C are each bonded to 2 Mo of the surface; 1 of its C is bonded to 3 Mo of the surface. Within the adsorbate 5 Co–C bonds opened.", "structure_from": "r²SCAN+rVV10 in our DFT code relaxed it, after a search with a learned potential. It's the lowest structure found in which the adsorbate stays whole, and its reactions, which may lead lower, weren't searched for. In that functional it lies at -4.41 eV from the clean slab and the free adsorbate.", "series": ["Core levels after adsorption of compounds of Co on bare Mo(110), changing the ligands", "Core levels after adsorption of the compounds MCp2 on bare Mo(110), changing the central atom M", "Core levels after adsorption of CoCp2 on the close-packed faces of bare metals, changing the metal", "Core levels after adsorption of CoCp2 on the metals, nitrides and oxides that meet in selective deposition, changing the surface"], "slab": "The slab was cut from the bulk crystal, with 4 atomic layers. The lowest 2 are held at the bulk's places. Here its cell has 64 Mo, Co, 10 C and 10 H in all, on 1.12 nm², which makes 0.89 of the added species per nm².", "definition": "A binding energy is the energy that takes one electron out of that atom's core shell, with the other electrons relaxed and the nuclei held, as in the main line of an X-ray photoelectron spectrum (XPS). It counts from the Fermi level. For a shift from a gas, the clean face's work function is added. A shift is this line less the other, so that a positive one is a higher binding energy. Its initial-state part is the change in the depth of the shell's Kohn–Sham level without a hole, and its final-state part is the rest, which is negative where the hole is better screened. Satellites, multiplets and vibrations are left out.", "method": "Plane-wave PAW DFT in VASP 6.6.1, in r²SCAN, RPBE and PBEsol, all on that one structure, with a cutoff of 450 eV, real-space projectors, Gaussian smearing of 0.15 eV, a Γ-centred 3×3 mesh, and the Coulomb kernel cut off across the vacuum. The PAW files are Mo_sv, Co, C and H. Each energy is the difference of two self-consistent total energies, with and without the hole (ΔSCF). The hole is spherical and has no spin, and the rest of the core is frozen. The runs have no spin. The electron goes to the Fermi level. Our own classical correction, for a charge and its mirror image with the calculated dipole, takes out the repulsion of the hole's periodic images. Charges are Bader's, from critic2, and count the hole's own. They're only a rough guide to a shift, since a hole makes its atom's basin swell, and the border between two atoms of one element moves easily. So a species' gain of Bader electrons overstates what the hole draws from the slab, most of all where its atom is bonded to the surface. A bond here is a distance within about 0.4 Å of the sum of two covalent radii.", "scale": "The calculation gives only differences, so each functional is made to match one measured line of each element, which no shift depends on: Co 2p3/2 at 778.06 eV from the Fermi level in CoTe₂ (as given by Shelke et al., 2025); C 1s at 290.84 eV in CH4 gas (as given by Wang and Chong, 2025); Mo 3d5/2 at 227.9 eV from the Fermi level in molybdenum (as given by the X-Ray Data Booklet).", "known_errors": "Our lab check was on faces of metals, clean and with atoms or small molecules. r²SCAN missed 19 measured shifts of the substrate's own top atoms by 0.07 eV on average, or 20% of their mean size (RPBE by 0.06 eV and PBEsol by 0.06 eV), and by 0.1 at most, and had the right sign in 15 of the 15 of 0.2 eV or more. It missed 34 binding energies by 0.20 eV on average, or 0.05% (RPBE by 0.26 eV and PBEsol by 0.27 eV), and by 0.7 at most. In a change of those from one species or surface to another it missed by 0.29 eV, or 23% of the changes' mean size. That met our own marks. It had no case like this one, with such a species on this sort of substrate, so these values' errors may be larger. A transition metal's own line in a compound is less sure: r²SCAN missed 6 measured shifts of Ti, Cr, Fe and Co between gases by 0.45 eV on average, or 18% (HSE06 by 0.30 eV). The scale of Co is set in a metallic crystal, and carries over to other materials less well. On such scales r²SCAN's binding energies of gases were off from measurements by -0.1 to +0.1 eV for Sn, -1.2 to -0.3 eV for Ti, -1.1 to -0.3 eV for Cr, +0.3 to +0.4 eV for Fe and +0.2 to +0.9 eV for Co (at most 0.3%), and no other element was tested. A distance between such a line and another element's has that error too, and shifts between like compounds should be surer. On the molecules by which we chose the PAW files, r²SCAN's shifts differed on average from those of all-electron PySCF, whose whole core relaxes, by 0.04 eV for Co (5%; 2 molecules; 0.17 eV in the final-state part alone), 0.05 eV for C (1%; 10 molecules; 0.03 eV in the final-state part alone) and 0.17 eV for Mo (3%; 4 molecules; 0.04 eV in the final-state part alone). In tests on Al, Cu or Ru, a line moved by 0.02 eV on average and 0.07 at most with the holes twice as far apart, at the same coverage (6 holes, in PBEsol); by 0.01 eV on average and 0.02 at most with a finer k-mesh (6 holes, in PBEsol); by 0.04 eV on average and 0.14 at most with a cutoff of 600 eV and exact projectors (6 holes, in r²SCAN). At the top of a tall species the holes' distance moved one by 0.11 eV. No thicker slab of a metal was tested. No shift of a surface species from a free molecule was checked against measurements, and such a one also has the error of the face's vacuum level. The lines are for this coverage, and include the field of the species in the other cells. In three PBEsol tests outside metals, a quarter of the coverage moved a line by 0.14 to 0.37 eV, or 14 to 27% of the species' change to the vacuum level. A line also depends on its structure: bonds 0.02 Å shorter moved one molecule's Hf 4f by 0.22 eV.", "doubts_on_the_structure": ["It counts as whole, but has 5 Co–C bonds stretched by over 18%, and so has gone part of the way to a reaction."], "substrate": {"about": "Its own lines are of a hole in a supercell of 64 atoms of the bulk crystal, at the slab's calculated lattice. The scales' crystals have lattices of their own, so even a pure metal's line can differ a little from the one that sets its scale.", "binding_energy_eV": {"Mo 3d5/2": {"r²SCAN": 227.9, "RPBE": 227.9, "PBEsol": 227.9}}, "clean_face's_work_function_eV": {"r²SCAN": 4.63, "RPBE": 4.45, "PBEsol": 4.74}, "work_function_with_the_species_in_r²SCAN_eV": 3.62}, "lines": [{"line": "Co 2p3/2", "atom": "Co1", "which_is": "Co in CoCp2, bonded to 5 C, and to 4 Mo of the surface", "atoms_like_it_with_itself": 1, "bond_lengths_ang": {"C": [1.93, 2.03, 2.07, 2.19, 2.21], "surface Mo": [2.34, 2.42, 2.64, 2.88]}, "height_over_the_clean_face's_outermost_heavy_atom_ang": 1.8, "binding_energy_eV": {"r²SCAN": 778.59, "RPBE": 778.66, "PBEsol": 778.68}, "shifts": [{"from": "free CoCp(CO)2's Co bonded to 7 C", "eV": {"r²SCAN": -3.25, "RPBE": -3.23, "PBEsol": -3.01}, "initial-state_part_in_r²SCAN_eV": -0.03, "final-state_part_in_r²SCAN_eV": -3.22}], "in_r²SCAN": {"bader_charge_without_and_with_the_hole_e": [0.03, -0.01], "species'_gain_of_bader_electrons_with_the_hole": 0.93, "correction_for_the_hole's_images_already_included_eV": 0.0}}, {"line": "C 1s", "atom": "C2", "which_is": "C in CoCp2, bonded to H and 2 C, and to 3 Mo of the surface", "atoms_like_it_with_itself": 1, "bond_lengths_ang": {"H": [1.12], "C": [1.47, 1.52], "surface Mo": [2.36, 2.4, 2.53]}, "height_over_the_clean_face's_outermost_heavy_atom_ang": 1.8, "binding_energy_eV": {"r²SCAN": 284.45, "RPBE": 284.5, "PBEsol": 284.63}, "shifts": [{"from": "free CH4's C bonded to 4 H", "eV": {"r²SCAN": -1.76, "RPBE": -1.89, "PBEsol": -1.47}, "initial-state_part_in_r²SCAN_eV": 2.58, "final-state_part_in_r²SCAN_eV": -4.34}], "in_r²SCAN": {"bader_charge_without_and_with_the_hole_e": [-0.43, -1.22], "species'_gain_of_bader_electrons_with_the_hole": 0.84, "correction_for_the_hole's_images_already_included_eV": 0.0}}, {"line": "C 1s", "atom": "C3", "which_is": "C in CoCp2, bonded to H and 2 C, and to 2 Mo of the surface", "atoms_like_it_with_itself": 1, "bond_lengths_ang": {"H": [1.09], "C": [1.48, 1.52], "surface Mo": [2.24, 2.61]}, "height_over_the_clean_face's_outermost_heavy_atom_ang": 2.0, "binding_energy_eV": {"r²SCAN": 284.05, "RPBE": 284.11, "PBEsol": 284.23}, "shifts": [{"from": "free CH4's C bonded to 4 H", "eV": {"r²SCAN": -2.16, "RPBE": -2.29, "PBEsol": -1.87}, "initial-state_part_in_r²SCAN_eV": 2.19, "final-state_part_in_r²SCAN_eV": -4.35}], "in_r²SCAN": {"bader_charge_without_and_with_the_hole_e": [-0.35, -1.19], "species'_gain_of_bader_electrons_with_the_hole": 0.86, "correction_for_the_hole's_images_already_included_eV": 0.0}}, {"line": "C 1s", "atom": "C4", "which_is": "C in CoCp2, bonded to H and 2 C, and to 2 Mo of the surface", "atoms_like_it_with_itself": 1, "bond_lengths_ang": {"H": [1.12], "C": [1.52, 1.52], "surface Mo": [2.36, 2.41]}, "height_over_the_clean_face's_outermost_heavy_atom_ang": 1.8, "binding_energy_eV": {"r²SCAN": 284.4, "RPBE": 284.46, "PBEsol": 284.59}, "shifts": [{"from": "free CH4's C bonded to 4 H", "eV": {"r²SCAN": -1.81, "RPBE": -1.94, "PBEsol": -1.51}, "initial-state_part_in_r²SCAN_eV": 2.55, "final-state_part_in_r²SCAN_eV": -4.36}], "in_r²SCAN": {"bader_charge_without_and_with_the_hole_e": [-0.44, -1.18], "species'_gain_of_bader_electrons_with_the_hole": 0.82, "correction_for_the_hole's_images_already_included_eV": 0.0}}, {"line": "C 1s", "atom": "C5", "which_is": "C in CoCp2, bonded to H and 2 C, and to Mo of the surface", "atoms_like_it_with_itself": 2, "bond_lengths_ang": {"H": [1.1], "C": [1.48, 1.52], "surface Mo": [2.16]}, "height_over_the_clean_face's_outermost_heavy_atom_ang": 2.1, "binding_energy_eV": {"r²SCAN": 283.65, "RPBE": 283.71, "PBEsol": 283.82}, "shifts": [{"from": "free CH4's C bonded to 4 H", "eV": {"r²SCAN": -2.56, "RPBE": -2.69, "PBEsol": -2.28}, "initial-state_part_in_r²SCAN_eV": 1.75, "final-state_part_in_r²SCAN_eV": -4.31}], "in_r²SCAN": {"bader_charge_without_and_with_the_hole_e": [-0.27, -1.15], "species'_gain_of_bader_electrons_with_the_hole": 0.87, "range_of_the_like_atoms'_initial-state_shifts_from_this_one_eV": [0.0, 0.1], "correction_for_the_hole's_images_already_included_eV": 0.0}}, {"line": "C 1s", "atom": "C6", "which_is": "C in CoCp2, bonded to H, 2 C and Co, and to Mo of the surface", "atoms_like_it_with_itself": 2, "bond_lengths_ang": {"H": [1.08], "C": [1.45, 1.48], "Co": [2.07], "surface Mo": [2.67]}, "height_over_the_clean_face's_outermost_heavy_atom_ang": 2.7, "binding_energy_eV": {"r²SCAN": 284.26, "RPBE": 284.29, "PBEsol": 284.41}, "shifts": [{"from": "free CH4's C bonded to 4 H", "eV": {"r²SCAN": -1.95, "RPBE": -2.1, "PBEsol": -1.69}, "initial-state_part_in_r²SCAN_eV": 2.23, "final-state_part_in_r²SCAN_eV": -4.18}], "in_r²SCAN": {"bader_charge_without_and_with_the_hole_e": [-0.17, -1.18], "species'_gain_of_bader_electrons_with_the_hole": 0.87, "range_of_the_like_atoms'_initial-state_shifts_from_this_one_eV": [0.0, 0.13], "correction_for_the_hole's_images_already_included_eV": -0.01}}, {"line": "C 1s", "atom": "C7", "which_is": "C in CoCp2, bonded to H, 2 C and Co", "atoms_like_it_with_itself": 3, "bond_lengths_ang": {"H": [1.08], "C": [1.45, 1.45], "Co": [2.03]}, "height_over_the_clean_face's_outermost_heavy_atom_ang": 3.0, "binding_energy_eV": {"r²SCAN": 284.04, "RPBE": 284.08, "PBEsol": 284.2}, "shifts": [{"from": "free CH4's C bonded to 4 H", "eV": {"r²SCAN": -2.16, "RPBE": -2.31, "PBEsol": -1.9}, "initial-state_part_in_r²SCAN_eV": 2.03, "final-state_part_in_r²SCAN_eV": -4.19}], "in_r²SCAN": {"bader_charge_without_and_with_the_hole_e": [-0.18, -1.17], "species'_gain_of_bader_electrons_with_the_hole": 0.89, "range_of_the_like_atoms'_initial-state_shifts_from_this_one_eV": [-0.03, 0.09], "correction_for_the_hole's_images_already_included_eV": -0.01}}, {"line": "Mo 3d5/2", "atom": "Mo8", "which_is": "surface Mo bonded to 10 Mo, and to 2 C and Co of the species", "atoms_like_it_with_itself": 3, "bond_lengths_ang": {"Mo": "2.68 to 3.23", "species C": [2.26, 2.4], "species Co": [2.88]}, "height_over_the_clean_face's_outermost_heavy_atom_ang": 0.2, "binding_energy_eV": {"r²SCAN": 227.79, "RPBE": 227.78, "PBEsol": 227.79}, "shifts": [{"from": "the substrate's own line", "eV": {"r²SCAN": -0.1, "RPBE": -0.11, "PBEsol": -0.11}, "initial-state_part_in_r²SCAN_eV": 0.02, "final-state_part_in_r²SCAN_eV": -0.12}], "in_r²SCAN": {"bader_charge_without_and_with_the_hole_e": [0.36, -0.1], "range_of_the_like_atoms'_initial-state_shifts_from_this_one_eV": [-0.01, 0.07], "correction_for_the_hole's_images_already_included_eV": 0.0}}, {"line": "Mo 3d5/2", "atom": "Mo9", "which_is": "surface Mo bonded to 10 Mo, and to 2 C of the species", "atoms_like_it_with_itself": 1, "bond_lengths_ang": {"Mo": "2.64 to 3.23", "species C": [2.24, 2.53]}, "height_over_the_clean_face's_outermost_heavy_atom_ang": 0.0, "binding_energy_eV": {"r²SCAN": 227.77, "RPBE": 227.75, "PBEsol": 227.75}, "shifts": [{"from": "the substrate's own line", "eV": {"r²SCAN": -0.12, "RPBE": -0.15, "PBEsol": -0.15}, "initial-state_part_in_r²SCAN_eV": -0.02, "final-state_part_in_r²SCAN_eV": -0.1}], "in_r²SCAN": {"bader_charge_without_and_with_the_hole_e": [0.22, -0.23], "correction_for_the_hole's_images_already_included_eV": 0.0}}, {"line": "Mo 3d5/2", "atom": "Mo10", "which_is": "surface Mo bonded to 10 Mo, and to C of the species", "atoms_like_it_with_itself": 3, "bond_lengths_ang": {"Mo": "2.68 to 3.18", "species C": [2.16]}, "height_over_the_clean_face's_outermost_heavy_atom_ang": 0.0, "binding_energy_eV": {"r²SCAN": 227.72, "RPBE": 227.69, "PBEsol": 227.69}, "shifts": [{"from": "the substrate's own line", "eV": {"r²SCAN": -0.18, "RPBE": -0.21, "PBEsol": -0.21}, "initial-state_part_in_r²SCAN_eV": -0.1, "final-state_part_in_r²SCAN_eV": -0.08}], "in_r²SCAN": {"bader_charge_without_and_with_the_hole_e": [0.27, -0.19], "range_of_the_like_atoms'_initial-state_shifts_from_this_one_eV": [-0.04, 0.01], "correction_for_the_hole's_images_already_included_eV": 0.0}}, {"line": "Mo 3d5/2", "atom": "Mo11", "which_is": "surface Mo bonded to 10 Mo, and to Co of the species", "atoms_like_it_with_itself": 1, "bond_lengths_ang": {"Mo": "2.65 to 3.39", "species Co": [2.34]}, "height_over_the_clean_face's_outermost_heavy_atom_ang": 0.1, "binding_energy_eV": {"r²SCAN": 227.85, "RPBE": 227.84, "PBEsol": 227.84}, "shifts": [{"from": "the substrate's own line", "eV": {"r²SCAN": -0.04, "RPBE": -0.06, "PBEsol": -0.05}, "initial-state_part_in_r²SCAN_eV": 0.01, "final-state_part_in_r²SCAN_eV": -0.05}], "in_r²SCAN": {"bader_charge_without_and_with_the_hole_e": [0.17, -0.29], "correction_for_the_hole's_images_already_included_eV": 0.0}}], "agreement_of_the_functionals": {"shifts_whose_sign_they_agree_on": 10, "shifts_whose_sign_they_disagree_on": 0, "other_shifts_within_0.1_eV_of_zero_in_one_or_more": 1, "their_mean_span": "0.26 eV, or 17% of the shifts' mean size"}, "clean_face's_top_atoms'_binding_energies_in_r²SCAN_eV": ["Mo bonded to 10 Mo, 0.0 Å deep: 227.71", "Mo bonded to 14 Mo, 2.1 Å deep: 228.03"], "structure": {"about": "In Å, with z along the outward normal. The atoms with lines are numbered, and the rest of the species and the slab's nearest atoms follow.", "cell_ang": [[10.891, 0.0, 0.0], [-3.63, 10.268, 0.0], [0.0, 0.0, 21.0]], "atoms": ["Co1 0.00 0.00 0.00", "C2 -1.63 3.16 0.01", "C3 -0.13 3.12 0.26", "C4 1.44 -2.67 0.04", "C5 -0.01 -3.02 0.32", "C6 0.12 1.83 0.95", "C7 -1.15 1.17 1.19", "Mo8 -1.92 1.42 -1.61", "Mo9 -0.06 4.05 -1.77", "Mo10 -0.11 -3.66 -1.73", "Mo11 -1.09 -1.16 -1.71", "C -2.22 1.94 0.56", "H -2.18 4.10 0.25", "H 0.36 3.98 0.72", "H 0.95 1.77 1.64", "H -1.37 0.56 2.06", "H -3.22 1.96 0.97", "C 1.63 -1.32 0.70", "C 0.50 -1.05 1.54", "C -0.57 -1.85 1.03", "H 2.63 -0.97 0.96", "H 0.52 -0.49 2.47", "H -1.55 -1.90 1.49", "H -0.20 -3.98 0.83", "H 2.20 -3.42 0.37", "Mo -2.83 4.08 -1.81", "Mo 2.69 -3.64 -1.78", "Mo 1.74 -1.07 -1.67", "Mo 0.89 1.59 -1.59", "Mo -0.96 2.76 -3.90", "Mo -3.74 -1.12 -1.80", "Mo -1.90 -2.40 -3.93", "Mo -4.60 1.48 -1.77", "Mo 0.82 -2.37 -3.92", "Mo 0.83 5.36 -3.95", "Mo -2.83 -3.67 -1.80", "Mo -0.08 0.20 -3.85", "Mo -1.00 -4.97 -3.97", "Mo 2.68 4.06 -1.80", "Mo -2.79 0.17 -3.92", "Mo 1.74 2.79 -3.93", "Mo -1.90 5.34 -3.92", "Mo 1.70 6.62 -1.79", "Mo -1.87 -6.23 -1.81", "Mo -3.68 2.74 -3.91", "Mo -6.43 -1.07 -1.80"]}, "run_times": ["the ground state of a slab in VASP, in PBEsol and then RPBE and then r²SCAN (85 atoms): 4,937 s on 16 vCPUs (AMD EPYC).", "a core hole of a slab in VASP, in PBEsol and then RPBE and then r²SCAN, 11 runs (85 atoms): 2,216 to 4,799 s each on 16 vCPUs (AMD EPYC, Intel Xeon)."]}